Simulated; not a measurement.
{"formula": "Ca2FePtO6", "space_group": "P2_1/c", "property": "relaxed structure and formation energy", "method": {"name": "r²SCAN+U (U = 2.5 eV on Fe)", "program": "our DFT code", "known_error": "On oxides and halides with a U in our tests, it missed measured formation enthalpies by 0.03 eV per atom and volumes by 1% on average. Its competing phases and elements may have used one too. Put on one zero, their energies agreed within 0.13 meV per atom in nine of ten, but about one magnetic run in fifty ended in another state."}, "notes": ["A learned potential took the relaxation's first steps, and DFT finished it. No distortion of lower symmetry was looked for, except any that an order of spins or orbitals brings, so the crystal may be unstable against one.", "The values with spin–orbit coupling rest on a further run, with no atom moved and the spins started along c. All the others leave it out. In our tests on six compounds, our DFT code and VASP differed by 0.01 eV per atom on average in the coupling's effect on the formation energy.", "The hull is built from a list of measured and predicted phases of these elements, in the same method. Most of those were relaxed by a learned potential and then loosely by DFT, which in a few left the potential's cell as it was.", "The energies of the metals with a U, and of O₂, F₂ and Cl₂, each have a shift that is fitted to measured formation enthalpies.", "The states at the Fermi level are averaged over about 0.1 eV.", "A label such as O1 counts that element's sites, in the structure's order.", "The formation energy is relative to fcc Ca, Fe's fitted energy, fcc Pt and O₂'s fitted energy.", "Our list of phases has no other structure of this formula, so none was compared.", "r²SCAN+U can choose the wrong magnetic order, or give one to a crystal that really has none."], "caution": "Some of these results are doubtful; see the notes after them.", "values": {"formation_energy_eV_per_atom": -2.045, "energy_above_hull_meV_per_atom": 21, "band_gap_eV": 0.0, "states_at_fermi_level_per_eV_per_atom": 0.5, "unenhanced_sommerfeld_coefficient_mJ_per_K2_per_mol_of_atoms": 1.18, "density_g_per_cm3": 6.23, "volume_Å3_per_atom": 11.39, "magnetic_order": "antiferromagnetic", "kind_of_order_is_decided_in_this_method": true, "net_moment_μB_per_formula_unit": 0.0, "formation_energy_with_spin_orbit_eV_per_atom": -2.064, "band_gap_with_spin_orbit_eV": 0.0, "states_at_fermi_level_with_spin_orbit_per_eV_per_atom": 0.5, "dimensions_of_bonding": 3, "is_polar": false, "nearest_neighbours_Å": {"Fe–O": 1.98, "Pt–O": 1.98, "Ca–O": 2.31}, "neighbours": {"Ca": "8 O at 2.31 to 2.68 Å [1 more O at 3.15 Å]", "Fe": "6 O (2 at 1.98, 2 at 2.00 and 2 at 2.01 Å) [FeO₆ octahedron]", "Pt": "6 O (2 at 1.98, 2 at 1.99 and 2 at 2.00 Å) [PtO₆ octahedron]", "O1": "1 Pt at 1.98 Å, 1 Fe at 1.98 Å (Pt–O–Fe 150°) and 2 Ca at 2.31 and 2.38 Å", "O2": "1 Pt at 2.00 Å, 1 Fe at 2.00 Å (Pt–O–Fe 150°) and 3 Ca (1 at 2.33, 1 at 2.55 and 1 at 2.68 Å)", "O3": "1 Pt at 1.99 Å, 1 Fe at 2.01 Å (Pt–O–Fe 149°) and 3 Ca (1 at 2.34, 1 at 2.56 and 1 at 2.67 Å)"}, "shortest_distances_of_other_pairs_Å": {"Ca–Fe": 3.11, "Ca–Pt": 3.11, "Ca–Ca": 3.76, "Fe–Pt": 3.83}, "lowest_mixture_of_other_formulas": [{"formula": "Ca5Pt3O12", "space_group": "P-62m", "share_of_atoms": 0.667, "formation_energy_eV_per_atom": -2.116, "structure_is_from": "our own calculations"}, {"formula": "Fe2O3", "space_group": "R-3c", "share_of_atoms": 0.167, "formation_energy_eV_per_atom": -1.703, "structure_is_from": "the Materials Project"}, {"formula": "CaFeO3", "space_group": "Pnma", "share_of_atoms": 0.167, "formation_energy_eV_per_atom": -2.231, "structure_is_from": "the Materials Project"}], "energy_above_that_mixture_meV_per_atom": 21}, "structure": {"cell": {"a": 5.378, "b": 5.535, "c": 9.346, "beta": 125.05}, "sites": [["Ca", "4e", 0.2639, 0.0564, 0.75], ["Fe", "2a", 0, 0, 0], ["Pt", "2d", 0.5, 0, 0.5], ["O", "4e", 0.1577, 0.0266, 0.2503], ["O", "4e", 0.2487, 0.703, 0.0483], ["O", "4e", 0.3499, 0.2038, 0.0476]], "relaxed_in": "r²SCAN+U (U = 2.5 eV on Fe)", "before_relaxation": {"source": "a calculated one from the Alexandria database", "space_group": "P2_1/c", "cell": {"a": 5.439, "b": 5.602, "c": 9.459, "beta": 124.99}, "sites": [["Ca", "4e", 0.2638, 0.0568, 0.75], ["Fe", "2a", 0, 0, 0], ["Pt", "2d", 0.5, 0, 0.5], ["O", "4e", 0.1546, 0.0292, 0.2503], ["O", "4e", 0.2496, 0.7018, 0.0501], ["O", "4e", 0.353, 0.2021, 0.0493]]}}, "notes_on_the_results": {"notes": ["Through its 8 O, Ca shares faces with 1 Fe and 1 Pt, edges with 4 Ca, 2 Fe and 2 Pt, and corners with 6 Ca, 1 Fe and 1 Pt. Through its 6 O, Fe shares faces with 2 Ca, edges with 4 Ca, and corners with 2 Ca and 6 Pt. Through its 6 O, Pt shares faces with 2 Ca, edges with 4 Ca, and corners with 2 Ca and 6 Fe.", "The relaxed crystal is itself among the listed phases, one from Alexandria.", "Occupations of the d shells' natural orbitals, out of 1 for each spin, with U = 2.5 eV on Fe: Fe, majority 1.00 × 3, 0.97 × 2 and minority 0.25 × 2, 0.13, 0.12, 0.11.", "The electrons with a U may settle in several states, and this is the lowest that a search found in this cell.", "The crystal comes out as a metal with its U, which suits insulators: a U favours moments, and an order of charges or orbitals that would open a gap can be missed."]}, "run_times": {"relaxation_and_ground_state": ["The learned potential PET-OMat, first guess at the structure, which DFT may not use (20 atoms): 11 s on 4 vCPUs (AMD EPYC).", "Our DFT code, r²SCAN+U single point, 6 runs: from 19 s (20 atoms, 36 k-points, spin-polarised) to 44 s (40 atoms, 12 k-points, spin-polarised, light settings) on 4 vCPUs (AMD EPYC), summing to 2.8 min.", "Our DFT code, r²SCAN+U single point, 25 runs (spin-polarised): from 15 s (20 atoms, 120 k-points, light settings) to 57 s (40 atoms, 72 k-points, light settings) on 16 vCPUs (AMD EPYC), summing to 14 min.", "Our DFT code, r²SCAN+U search for the lowest filling of the orbitals, 2 runs (spin-polarised, light settings): 65 s (40 atoms, 9 k-points) and 2.8 min (20 atoms, 12 k-points) on 4 vCPUs (AMD EPYC).", "Our DFT code, r²SCAN+U relaxation, 4 runs (spin-polarised): from 39 s (20 atoms, 200 k-points, 5 steps) to 4.2 min (40 atoms, 224 k-points, 2 steps) on 16 vCPUs (AMD EPYC), summing to 8.4 min.", "Our DFT code, r²SCAN+U single point, 2 runs (20 atoms, 120 k-points, spin-polarised, light settings): 33 to 36 s each on 16 vCPUs (AMD EPYC).", "Our DFT code, r²SCAN+U single point with band energies (40 atoms, 224 k-points, bands at 134 k-points, spin-polarised): 7.0 min on 16 vCPUs (AMD EPYC).", "Our DFT code, r²SCAN+U single point with density of states (40 atoms, 48 k-points, 384-point k-mesh for the density of states, spin-polarised): 3.4 min on 16 vCPUs (AMD EPYC).", "Our DFT code, r²SCAN+U+SOC single point with density of states (40 atoms, 48 k-points, 384-point k-mesh for the density of states): 50 min on 16 vCPUs (AMD EPYC).", "Together these used 23 vCPU-hours."]}}